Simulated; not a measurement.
{"formula": "Ba4U3O10", "space_group": "C2", "property": "refractive index and optical absorption", "method": {"name": "r²SCAN+U by independent particles, moved to HSE06's gap, without excitons, local fields, phonons or spin–orbit coupling", "program": "dft", "known_error": "We have no test on magnets, and in our tests on 54 other crystals with direct gaps over 1.2 eV, it missed the refractive index measured below the gap by 3% on average."}, "notes": ["In a magnet one shift for all transitions is crude, and those within an ion's own shell, which colour many such crystals, are missing. With uranium, spin–orbit coupling could lower the edge by anything from almost nothing to about 1.2 eV, and no value from this spectrum is corrected for that. If p, d or f levels of uranium form a band edge, spin–orbit coupling mixes them, which can brighten a weak or forbidden transition, though not one that parity forbids, and can shrink the spread between polarisations. r²SCAN+U misplaces the f levels of uranium, so the transitions from or to them are unreliable.", "Spin–orbit coupling, which is left out, splits a partly filled f shell, and may change the gap and this spectrum markedly.", "The onsets share the error of HSE06's gap. We have no test on such magnets, and in our tests on four magnetic dioxides of actinides HSE06 missed the measured gap by 0.3 eV on average.", "The remaining notes are on the crystal's structure and ground state.", "The ground state's moments on uranium are the spins alone, without the orbital moments that spin–orbit coupling brings. The real moments on uranium, and their order, may be quite different, or they may vanish.", "An order of f orbitals can distort a crystal far more here than it really does.", "In our tests on UO₂, CeO₂ and CeF₃, the gap in r²SCAN+U was about 1 to 3 eV too narrow (against the measured gaps in Chen and Kaltsoyannis, J. Phys. Chem. C 126, 11426, 2022; Lukens et al., Chemical Science, 2023; and Itoh et al., Journal of Luminescence, 2009).", "With spin–orbit coupling a gap in r²SCAN+U is usually too narrow, so it needn't be nearer the real one than the gap without.", "r²SCAN+U can choose the wrong magnetic order, or give one to a crystal that really has none."], "caution": "The crystal's structure or ground state is in some doubt; see the notes after the results.", "values": {"refractive_index_at_long_wavelengths": 2.09, "electronic_permittivity": 4.35, "refractive_index_at_589_nm": 2.3, "refractive_index_at_589_nm_by_polarisation": {"nearly perpendicular to the ab plane": 2.26, "along b": 2.27, "at 7° from a": 2.38}, "birefringence_at_long_wavelengths": 0.006, "birefringence_at_589_nm": 0.121, "abbe_number": null, "onset_of_direct_absorption_at_1_per_μm_eV": 2.1, "onset_above_band_gap_eV": 0.39, "onset_of_direct_absorption_at_10_per_μm_eV": 5.66, "direct_absorption_at_589_nm_per_μm": 1.1, "efficiency_of_an_ideal_solar_cell_0.5_μm_thick_by_direct_absorption_percent": 17.5}, "structure": {"cell": {"a": 6.324, "b": 6.36, "c": 15.895, "beta": 101.17}, "sites": [["Ba", "4c", 0.0496, 0, 0.1413], ["Ba", "4c", 0.1986, 0.9544, 0.4101], ["U", "2a", 0, 0.4719, 0], ["U", "4c", 0.1438, 0.4682, 0.2867], ["O", "4c", 0.0966, 0.4419, 0.1428], ["O", "4c", 0.0992, 0.2101, 0.7192], ["O", "4c", 0.1067, 0.7165, 0.7131], ["O", "4c", 0.2285, 0.4987, 0.429], ["O", "4c", 0.2383, 0.2093, 0.9951]], "relaxed_in": "r²SCAN+U (U = 1 eV on uranium)", "starting_structure": "a calculated one from the Alexandria database"}, "ground_state": {"method": "r²SCAN+U", "program": "dft", "energy_above_hull_meV_per_atom": 42, "magnetic_order": "ferromagnetic", "kind_of_order_is_decided_in_this_method": false}, "notes_on_the_results": {"notes": ["Every transition is moved up by 0.63 eV, which makes the least direct gap 1.71 eV, as in HSE06. That is also its band gap.", "The transition across r²SCAN+U's least direct gap, at Γ, is forbidden or nearly so: its Kane energy 2|p|²/m is under 0.01 eV. No transition at that point up to 3.0 eV higher has a mean Kane energy of 1 eV.", "Direct absorption that is under 1 per μm, but can still matter in a thick piece, begins at the least direct gap of 1.71 eV.", "Some polarisation reaches 1 per μm at 2.08 eV, and at 2.23 eV all of them do, a spread of 0.15 eV. The first polarisation lies at 31° from c and the last along b, 90° apart.", "Up to 9 eV, the mean ε₂, smoothed by 0.1 eV, has peaks of 1.3 at 2.5 eV and 6.7 at 7.9 eV.", "Light of 589 nm lies above the direct gap, so the index there is the real part of a complex one, which we haven't tested and which can change fast with the wavelength. The mean index doesn't rise from 656 nm to 486, where it is 2.22 and 2.19, so it has no Abbe number.", "Sunlight (AM1.5G) offers 22.3 mA/cm² above the band gap of 1.71 eV, of which a film 500 nm thick on a mirror, with no reflection at its front, absorbs 13.6. With only the radiative loss of a perfect absorber with that gap, a film's efficiency would be 17.5%.", "The remaining notes are on the crystal's structure and ground state.", "The crystal's relaxation began in space group I4/mmm with 17 atoms in the primitive cell, and didn't keep that symmetry.", "The magnetic order is undecided, since the lowest states are too close to rank with confidence."]}, "run_times": {"this_property": ["HSE06 single point with band energies, 2 runs (17 atoms, 32 k-points, bands at 3 k-points, spin-polarised): 13 to 19 min each on 16 vCPUs (Intel Xeon).", "PBEsol+U single point, 2 runs (17 atoms, 15 k-points, spin-polarised): 95 s to 2.6 min each on 4 vCPUs.", "PBEsol+U search for the lowest filling of the orbitals (17 atoms, 15 k-points, spin-polarised, light settings): 9.4 min on 4 vCPUs (Intel Xeon).", "r²SCAN+U single point with independent-particle optics, 2 runs (17 atoms, 120 k-points, spin-polarised): 2.5 min (1 k-point for the optics, 80 empty bands) and 29 min (118 empty bands, k·p interpolation between the k-points) on 16 vCPUs (Intel Xeon).", "Together these used 18 vCPU-hours."]}}